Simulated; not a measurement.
{"material": "amorphous Zr₇₆La₁₆Hf₈ oxide", "family": "amorphous high-κ oxides", "design": {"base": "Zr", "second": "Hf", "second_percent": 8, "third": "La", "third_percent": 16, "fourth": null, "fourth_percent": 0, "nitrogen": 0}, "nominal_atomic_percent": {"Hf": 2.74, "La": 5.48, "O": 65.75, "Zr": 26.03}, "method": "One cell of this glass, which learned potentials quenched from the melt and DFT then relaxed. One cell's values scatter about the glass's. Springs kept the hot anions from pairing. So fast a quench leaves more disorder than a real glass has, and the composition may really crystallise or unmix. VASP then calculated the cells in r²SCAN+rVV10 at one k-point, without spin. A learned potential proposes how the ions follow a strain or a field, and directions in which it slides are pinned. That can leave one cell's modulus a fifth too high. The moduli are Voigt's averages, an upper bound. Neighbours are counted within 1.32 times the cation's usual distance to its three nearest anions, and their means are over the cations. The mean bond length averages each kind of bond's median. The formation energy is from the elements' crystals and molecules, with no correction. The electrons' responses are plain r²SCAN's. The spectrum is of independent electrons on a finer mesh, with the empty bands raised by HSE06's shift. Tauc's line is fitted where α is 30,000 to 200,000 per cm, and no gap is given where it ends well below the cells' lowest transitions. The index is at 633 nm, from ε∞ in a finite field, with that spectrum's dispersion.", "check_against_measurements": {"summary": "Against measurements on dense films and bulk glasses of oxides and oxynitrides, this method's mean error, and its root-mean-square error in a change, were: density 1% low and 5% (45 cases); Young's modulus 18% low and 21% (29 cases); index 1% high and 3% (34 cases); dielectric constant κ 3% low and 37% (76 cases); Tauc gap 13% low and 23% (31 cases, and 1 with no value). Over amorphous materials of all sorts, they were 1% high and 2% for 50 bond lengths, and 1% high and 13% for 53 coordination numbers. No formation energy or thermal conductivity was compared.", "properties": {"density": {"bar": "met", "least_change_taken_as_resolved": "12%"}, "Young's modulus": {"bar": "missed, with an error in a change of 21% (23% among films), against a bar of 11% and 64% for predicting no change", "least_change_taken_as_resolved": "26%"}, "refractive index": {"bar": "missed, with an error in a change of 4.1% among films, against a bar of 3.5% and 19% for predicting no change", "least_change_taken_as_resolved": "7%"}, "dielectric constant κ": {"bar": "missed, with an error in a change of 37% (45% among films), against a bar of 15% and 90% for predicting no change", "least_change_taken_as_resolved": "57%"}, "Tauc gap": {"bar": "missed, with an error in a change of 23%, against a bar of 9% and 39% for predicting no change", "least_change_taken_as_resolved": "26%"}, "mean bond length": {"bar": "missed, with an error in a change of 2.7% among films, against a bar of 2% and 22% for predicting no change", "least_change_taken_as_resolved": "4%"}, "mean coordination number": {"bar": "missed, with an error in a change of 13% (15% among films), against a bar of 10% and 69% for predicting no change", "least_change_taken_as_resolved": "17%"}}}, "known_limit": "In the comparison with measurements, five of nine films with much La or Zr had a calculated κ of 1.6 to 1.8 times the measured one, though two of LaLuO₃ had a third too little. So a rise in κ that comes from adding either may not be real.", "atoms_in_the_cell": {"Hf": 3, "La": 4, "O": 64, "Zr": 26}, "density_g_per_cm3": 6.016, "youngs_modulus_gpa": 125.882, "mean_coordination": 6.636, "mean_bond_length_angstrom": 2.184, "formation_energy_ev_per_atom": -3.68, "static_dielectric_constant": 25.61, "refractive_index": 2.176, "tauc_gap_ev": 5.058, "bulk_modulus_gpa": 114.492, "shear_modulus_gpa": 47.8, "electronic_dielectric_constant": 4.575, "hse06_gap_between_levels_at_gamma_ev": 5.022, "failures": [], "structure_from_the_learned_potential": {"cubic_cell_side_angstrom": 10.76, "positions_angstrom": {"Hf": [[1.024, 4.22, 10.71], [10.254, 7.092, 8.05], [0.308, 7.578, 0.78]], "La": [[4.239, 5.793, 9.601], [3.588, 5.377, 2.5], [8.215, 4.625, 6.819], [2.309, 8.933, 8.561]], "O": [[3.227, 8.941, 3.364], [3.571, 3.059, 1.948], [7.972, 0.158, 1.278], [5.283, 7.008, 1.894], [8.563, 7.149, 6.704], [7.102, 9.444, 6.963], [3.872, 8.265, 10.207], [2.911, 0.062, 10.059], [0.623, 1.312, 8.241], [3.079, 6.151, 7.493], [0.566, 2.602, 1.513], [1.926, 2.37, 10.409], [5.577, 1.301, 10.711], [0.828, 8.103, 6.963], [1.178, 7.31, 2.645], [1.1, 6.121, 5.121], [5.669, 4.234, 0.03], [3.735, 6.747, 4.396], [8.208, 10.008, 4.719], [1.508, 10.13, 4.805], [6.491, 6.564, 10.096], [3.421, 1.74, 4.502], [9.067, 8.613, 8.841], [7.216, 3.656, 4.974], [5.673, 4.112, 3.058], [5.41, 10.008, 4.616], [10.134, 0.038, 6.201], [6.229, 5.77, 7.494], [5.213, 10.638, 8.628], [6.872, 9.086, 10.317], [9.159, 8.202, 0.883], [1.63, 4.39, 3.377], [0.524, 1.681, 4.396], [9.829, 3.787, 10.083], [10.618, 0.107, 2.135], [2.614, 5.377, 0.417], [6.196, 1.38, 6.509], [8.179, 0.583, 8.705], [10.236, 8.412, 4.32], [2.935, 0.322, 7.226], [1.974, 2.87, 6.592], [4.48, 2.889, 8.464], [7.846, 5.763, 1.452], [7.539, 3.232, 8.936], [10.718, 5.605, 1.219], [2.47, 0.655, 2.077], [8.802, 6.043, 4.088], [0.491, 9.492, 10.563], [8.584, 5.972, 8.972], [9.033, 2.347, 6.911], [0.737, 6.972, 9.654], [5.191, 8.026, 7.814], [3.511, 8.564, 6.137], [9.609, 3.804, 3.049], [1.853, 4.19, 8.802], [9.926, 1.062, 10.6], [4.392, 4.421, 5.64], [5.202, 9.941, 1.912], [5.693, 1.464, 3.151], [7.212, 8.513, 2.959], [6.242, 7.269, 5.061], [10.557, 5.191, 7.282], [8.636, 1.249, 3.563], [7.67, 3.111, 1.383]], "Zr": [[9.372, 1.953, 1.843], [3.854, 0.082, 3.38], [4.712, 6.471, 6.279], [8.292, 7.923, 4.871], [7.08, 7.598, 1.054], [5.457, 2.758, 1.373], [0.043, 5.643, 3.358], [7.079, 10.682, 3.046], [2.63, 2.122, 8.564], [5.062, 9.848, 6.742], [8.187, 0.442, 6.561], [1.241, 0.95, 6.192], [1.688, 4.843, 6.784], [1.866, 8.071, 4.829], [7.724, 4.747, 10.382], [5.335, 2.909, 4.887], [1.219, 0.583, 0.476], [9.604, 2.171, 8.84], [10.271, 10.467, 4.074], [8.94, 9.95, 10.398], [7.164, 7.645, 8.352], [5.103, 8.122, 3.551], [1.871, 2.454, 3.125], [4.808, 9.983, 10.579], [6.06, 1.781, 8.755], [7.752, 4.499, 3.131]]}}, "structure_relaxed_by_dft": {"cubic_cell_side_angstrom": 10.739, "positions_angstrom": {"Hf": [[1.029, 4.201, 10.69], [10.22, 7.071, 8.032], [0.332, 7.56, 0.774]], "La": [[4.247, 5.793, 9.589], [3.578, 5.375, 2.495], [8.201, 4.626, 6.792], [2.315, 8.867, 8.519]], "O": [[3.219, 8.921, 3.351], [3.55, 3.056, 1.952], [7.972, 0.144, 1.276], [5.272, 6.995, 1.896], [8.546, 7.146, 6.692], [7.078, 9.435, 6.96], [3.854, 8.237, 10.209], [2.91, 0.062, 10.001], [0.643, 1.298, 8.232], [3.059, 6.159, 7.496], [0.572, 2.601, 1.495], [1.979, 2.375, 10.407], [5.571, 1.298, 10.699], [0.82, 8.075, 6.928], [1.197, 7.283, 2.642], [1.082, 6.093, 5.112], [5.657, 4.216, 0.022], [3.72, 6.73, 4.391], [8.19, 9.986, 4.715], [1.499, 10.112, 4.779], [6.494, 6.549, 10.087], [3.403, 1.741, 4.49], [9.051, 8.607, 8.812], [7.189, 3.632, 4.971], [5.643, 4.115, 3.061], [5.407, 10.0, 4.599], [10.112, 0.032, 6.19], [6.21, 5.777, 7.499], [5.22, 10.621, 8.619], [6.857, 9.063, 10.288], [9.152, 8.164, 0.87], [1.621, 4.378, 3.375], [0.509, 1.675, 4.39], [9.804, 3.771, 10.093], [10.61, 0.129, 2.128], [2.59, 5.388, 0.418], [6.162, 1.38, 6.485], [8.163, 0.594, 8.688], [10.22, 8.388, 4.297], [2.971, 0.31, 7.183], [1.975, 2.855, 6.572], [4.482, 2.881, 8.43], [7.831, 5.745, 1.467], [7.542, 3.237, 8.91], [10.69, 5.598, 1.204], [2.478, 0.648, 2.047], [8.774, 6.003, 4.111], [0.485, 9.47, 10.554], [8.584, 5.97, 8.959], [9.025, 2.344, 6.889], [0.75, 6.975, 9.615], [5.15, 8.025, 7.812], [3.501, 8.557, 6.107], [9.604, 3.79, 3.035], [1.83, 4.165, 8.781], [9.916, 1.064, 10.567], [4.36, 4.418, 5.66], [5.2, 9.915, 1.91], [5.671, 1.468, 3.147], [7.203, 8.495, 2.961], [6.227, 7.269, 5.074], [10.528, 5.169, 7.264], [8.608, 1.258, 3.56], [7.637, 3.093, 1.395]], "Zr": [[9.357, 1.954, 1.827], [3.843, 0.081, 3.364], [4.691, 6.467, 6.276], [8.272, 7.903, 4.854], [7.077, 7.58, 1.061], [5.438, 2.755, 1.375], [0.034, 5.632, 3.347], [7.063, 10.667, 3.042], [2.64, 2.102, 8.551], [5.03, 9.853, 6.722], [8.164, 0.443, 6.538], [1.252, 0.943, 6.176], [1.691, 4.83, 6.771], [1.839, 8.049, 4.805], [7.724, 4.742, 10.367], [5.298, 2.891, 4.905], [1.224, 0.59, 0.455], [9.589, 2.174, 8.817], [10.244, 10.458, 4.063], [8.933, 9.924, 10.375], [7.136, 7.65, 8.337], [5.088, 8.109, 3.554], [1.859, 2.452, 3.116], [4.794, 9.961, 10.554], [6.061, 1.778, 8.755], [7.728, 4.464, 3.138]]}}, "run_times": ["melt and quench on the learned potential PET-MAD-S 1.6 (with VASP's single points, to correct its pressure), 6 runs (97 to 102 atoms): 5,313 to 10,795 s each on 4 vCPUs (AMD EPYC).", "r²SCAN+rVV10 relaxation in VASP, 6 runs (97 to 102 atoms): 318 to 2,179 s each on 16 vCPUs (AMD EPYC, Intel Xeon).", "r²SCAN response to a field in VASP, 4 runs (97 to 102 atoms): 1,966 to 3,064 s each on 16 vCPUs (AMD EPYC, Intel Xeon).", "r²SCAN response to a field in VASP (again, by damped steps, as the Born charges had missed their sum rule) (102 atoms): 4,430 s on 16 vCPUs (AMD EPYC).", "r²SCAN+rVV10 force constants in VASP, 4 runs (97 to 102 atoms): 673 to 971 s each on 16 vCPUs (AMD EPYC).", "r²SCAN+rVV10 elastic constants in VASP, 6 runs (97 to 102 atoms): 954 to 1,754 s each on 16 vCPUs (AMD EPYC, Intel Xeon).", "HSE06 levels in VASP, 4 runs (97 to 102 atoms): 189 to 1,010 s each on 16 vCPUs (AMD EPYC).", "r²SCAN optical spectrum in VASP, 4 runs (97 to 102 atoms): 680 to 1,266 s each on 16 vCPUs (AMD EPYC, Intel Xeon)."]}